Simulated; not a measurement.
{"step": "Ti(N(CH3)2)2(Cp)* → Ti(N(CH3)2)(Cp)* + N(CH3)2*", "abbreviations": {"Cp": "cyclopentadienyl, C5H5"}, "face": "Al₃Ti(110)", "about": "Part of a network of reactions for the thermal atomic layer deposition of Al3Ti on itself. The slab was cut from the crystal at rev-vdW-DF2's lattice (a = 3.833, c = 8.610 Å), and is 8.1 Å thick, with its lowest 57% of atoms held and Al outermost. In rev-vdW-DF2 it had the lowest surface energy of 23 endings of 9 low-index faces that aren't polar, each in its smallest cell, at chemical potentials midway between those of the film's equilibria with its two neighbouring solids. In rev-vdW-DF2's tests of this slab with Cl, CO and an adatom, a finer k-mesh than the energies' moved an energy of adsorption by up to 0.03 eV (1.9%), a wider cell (where the site was the same) by 0.007 eV (0.5%), and more held layers by 0.07 eV (4.5%), where the percentages are of those energies' mean size.", "method": "Plane-wave PAW DFT in our DFT code. rev-vdW-DF2 made the structures and vibrations, from starts that learned potentials proposed, and r²SCAN+rVV10, optB88-vdW and RPBE are single points on those structures. optB88-vdW is close kin to rev-vdW-DF2, so their agreement shows little, and RPBE has no dispersion, so it binds large fragments too weakly. A star marks what is adsorbed. Each fragment is alone in its cell on a clean face, where a film that grows is crowded and rough. Energies are electronic, with no zero-point energy unless they say so. The slab is Al88Ti24, with its lowest 64 atoms held, in a cell of 1.87 nm² by 27.5 Å, with a dipole correction. Its k-mesh is 2×2 shifted for structures and 2×2 shifted for energies, which are extrapolated from a Gaussian smearing of 0.2 eV. Each energy had a search for lower electronic states. rev-vdW-DF2's also tested for a magnet, and the other methods have spin only where it found one. Wavenumbers are with the slab held still, so by the reduced mass the stretch of a bond to one of its atoms is too low, by up to about half where that atom is much the lighter. Reactants and products are each at their lowest found, and apart, from runs that aren't among those timed here. Atoms count as bonded within 1.22 times the sum of their covalent radii plus 0.1 Å, and hollows of different stacking aren't told apart.", "search": "The learned potential PET-MAD began 18 scans and 40 guesses with the bonds half made, and refined the lowest, which it also tried at 24 other places. Another learned potential climbed from 32 copies of the lowest tops. DFT tried 3 of the lowest paths, and a lower one may exist. Moves between sites and conformers are taken to be faster than the step. One calculator jumped between all these structures, which is the likely cause of any warning on its trajectory's energy.", "known_errors": ["Against 15 barriers of small molecules on Ru, Rh, Ir and NiAl, derived from measurements (three are those of functionals that match molecular beams, one of them RPBE), the mean absolute error was 0.41 eV (46% of the mean size) in rev-vdW-DF2, 0.50 (55%) in r²SCAN+rVV10, 0.35 (39%) in optB88-vdW and 0.16 (18%) in RPBE. On average rev-vdW-DF2 put the 7 from the gas 0.56 eV (77%) too low, the 5 splittings on the surface 0.29 eV (31%) too low and the 3 recombinations 0.28 eV (22%) too high. In rev-vdW-DF2, 29 differences between them of over 0.2 eV (0.87 on average) were 58% off, and 86% had the right sign. So rev-vdW-DF2 missed our pass mark (0.2 eV and 25%, with differences under 50% off and 85% right in sign). RPBE met it. Trends between faces are barely tested. No measured case had a halogen, a precursor or a large ligand, or was on Mo or a silicide.", "In all 26 whole reactions that were checked against tabulated enthalpies (of metal halides, carbonyls and RuO₄), all four methods put the way from the gaseous precursor to the film too far uphill, by a mean 1.6 to 1.9 eV a molecule (47% to 57% of the mean size). Their spread doesn't show this error, and how it's shared among the steps is unknown.", "A random 162 steps were searched again on PET-MAD alone, about three times as hard and from another seed. In rev-vdW-DF2 its top was over 0.1 eV lower (about 14% of a typical barrier) in 24, and that much higher in 11. Only 10 of the lower ones were converged saddles that lead to the products, and those were at most 0.5 eV lower.", "As a test of the program alone, VASP made r²SCAN+rVV10 single points on the same structures for 1099 steps of smaller fragments without spin. Its barriers differed from our DFT code's by a mean 0.004 eV (0.6% of their mean size), and by at most 0.03."], "outcome": "The top is a saddle that was converged on DFT's forces, with a negative curvature along its mode. DFT relaxations from its two sides gave the structures before and after it. Those could stop at 0.05 eV/Å, so either may be a shelf and no true minimum.", "top_above_the_reactants_eV": {"rev-vdW-DF2": 0.55, "r²SCAN+rVV10": 0.53, "optB88-vdW": 0.55, "RPBE": 0.41, "range": "0.14 eV, 27% of their mean size (0.02 eV without RPBE)"}, "reaction_energy_eV": {"rev-vdW-DF2": -0.46, "r²SCAN+rVV10": -0.41, "optB88-vdW": -0.42, "RPBE": -0.65, "range": "0.24 eV, 49% of their mean size (0.05 eV without RPBE)", "signs": "agree"}, "rates": {"about": "By transition-state theory, at kT/h over the highest in free energy of the top and the two sides, with no tunnelling, diffusion or count of equivalent paths. Where two fragments meet, a constant is per site, and is to be multiplied by both coverages. The adsorbate's atoms vibrate harmonically on a rigid slab, with imaginary modes and those under 50 cm⁻¹ raised to that, which understates the entropy of what is loosely bound.", "°C": [200, 300, 400], "forward": {"rev-vdW-DF2_zero_point_change_to_the_top_eV": -0.06, "rev-vdW-DF2_prefactor_over_the_top_at_300_°C_per_s": "1.4e+13", "log10_rate_constant_per_s": {"rev-vdW-DF2": [7.8, 8.8, 9.5], "r²SCAN+rVV10": [8.0, 9.0, 9.6], "optB88-vdW": [7.9, 8.8, 9.5], "RPBE": [9.3, 10.0, 10.5], "range": [1.5, 1.2, 1.0], "range_without_RPBE": [0.2, 0.2, 0.1]}}, "backward": {"rev-vdW-DF2_zero_point_change_to_the_top_eV": -0.01, "rev-vdW-DF2_prefactor_over_the_top_at_300_°C_per_s": "2.4e+12", "log10_rate_constant_per_s": {"rev-vdW-DF2": [1.7, 3.6, 4.9], "r²SCAN+rVV10": [2.5, 4.2, 5.4], "optB88-vdW": [2.2, 4.0, 5.2], "RPBE": [1.2, 3.1, 4.5], "range": [1.3, 1.1, 0.9], "range_without_RPBE": [0.8, 0.6, 0.5]}}}, "in_rev-vdW-DF2": {"apart": {"Ti(N(CH3)2)2(Cp)*": "Ti to 4 Al and 1 Ti; N to 1 Al (×2)", "Ti(N(CH3)2)(Cp)*": "Ti to 4 Al and 1 Ti; N to 1 Al", "N(CH3)2*": "N to 2 Al"}, "along_the_path": {"before": {"eV_against_the_top_on_the_structures_mesh": -0.57, "parting_Ti1–N15_Å": 2.29, "bonded": "Ti to 4 Al and 1 Ti; N to 1 Al (×2)"}, "top": {"eV_against_the_top_on_the_structures_mesh": 0.0, "parting_Ti1–N15_Å": 3.85, "bonded": "Ti to 4 Al and 1 Ti; N to 1 Al (×2)"}, "after": {"eV_against_the_top_on_the_structures_mesh": -0.42, "parting_Ti1–N15_Å": 4.03, "bonded": "Ti to 4 Al and 1 Ti; N to 1 Al; N to 2 Al"}}, "at_the_top": {"bonds_to_the_slab_Å": {"Ti1–Al(s)": [2.73, 2.86, 3.14, 3.16], "Ti1–Ti(s)": [2.87], "N6–Al(s)": [1.97], "N15–Al(s)": [1.9]}, "own_bonds_Å": {"Ti1–N6": 2.18, "C2–N6": 1.48, "N6–C7": 1.47, "C11–N15": 1.46, "N15–C16": 1.46, "Ti1–C20": 2.41, "Ti1–C22": 2.38, "C20–C22": 1.42, "Ti1–C24": 2.37, "C22–C24": 1.42, "Ti1–C26": 2.39, "C24–C26": 1.42, "Ti1–C28": 2.42, "C20–C28": 1.42, "C26–C28": 1.42}, "bader_charge_e": -0.93, "bader_charges_e": {"Ti1": 1.19, "C2": 0.3, "N6": -1.35, "C7": 0.29, "C11": 0.32, "N15": -1.37, "C16": 0.32, "C20": -0.15, "C22": -0.15, "C24": -0.12, "C26": -0.15, "C28": -0.19}, "work_function_eV": {"clean": 4.31, "with_it": 3.73}, "d_band_centre_of_the_bonded_atoms_when_clean_eV": 1.23, "moment_of_the_cell_μB": 0.77, "largest_move_of_a_slab_atom_Å": 0.29, "wavenumbers_cm-1": "85i 67 76 80 84 115 118 136 147 163 168 190 202 205 229 244 252 256 263 272 295 314 344 353 438 480 487 584 588 767 776 801 823 826 877 879 896 919 999 1007 1018 1033 1048 1054 1065 1067 1098 1106 1121 1121 1124 1198 1212 1242 1356 1358 1380 1384 1403 1405 1412 1414 1416 1421 1427 1432 1433 1439 1448 1457 2842 2849 2874 2884 2886 2894 2921 2939 2963 2976 2987 3033 3091 3101 3134 3143 3154", "structure_Å": "Ti1 0.00 0.00 1.58; C2 2.47 1.68 2.70; H3 3.57 1.82 2.65; H4 1.99 2.53 2.20; H5 2.18 1.69 3.77; N6 2.09 0.41 2.06; C7 2.76 -0.69 2.77; H8 3.85 -0.52 2.80; H9 2.40 -0.78 3.81; H10 2.58 -1.64 2.25; C11 -0.98 -4.48 2.52; H12 -1.90 -4.40 1.93; H13 -0.78 -5.56 2.70; H14 -1.17 -4.01 3.51; N15 0.14 -3.83 1.85; C16 1.30 -3.87 2.72; H17 2.21 -3.53 2.21; H18 1.50 -4.91 3.07; H19 1.17 -3.25 3.63; C20 -2.00 0.85 2.62; H21 -2.73 1.42 2.04; C22 -0.88 1.39 3.30; H23 -0.61 2.45 3.34; C24 -0.20 0.31 3.92; H25 0.69 0.40 4.54; C26 -0.88 -0.89 3.62; H27 -0.61 -1.89 3.96; C28 -2.01 -0.56 2.82; H29 -2.80 -1.25 2.52; Ti(s) -0.01 -0.39 -1.26; Al(s) 2.42 0.44 0.11; Al(s) -2.39 -1.23 -0.03; Al(s) 0.21 2.21 0.00; Al(s) -0.22 -2.86 0.25"}}, "notes": ["Whatever has over nine atoms other than H is in a wider cell than the rest. Each energy is taken against its own cell's clean slab."], "doubts": ["Some of these results are doubtful; see the notes after them."], "notes_on_the_results": {"doubts": ["Ti(N(CH3)2)2(Cp)* has a moment in r²SCAN+rVV10 that differs from rev-vdW-DF2's by over 2 μB, so that energy may include the slab's own magnetism."]}, "run_times": ["a search for a fragment's poses with the learned potential PET-MAD (141 atoms): 1,133 s on 16 vCPUs (AMD EPYC).", "a search for a step's saddles with the learned potential PET-MAD (141 atoms): 1,265 s on 16 vCPUs (AMD EPYC).", "rev-vdW-DF2 search for a saddle and its ends in our DFT code, with the learned potential PET-MAD choosing the steps, 2 runs (141 atoms): 1,043 to 2,476 s each on 16 vCPUs (AMD EPYC).", "rev-vdW-DF2 relaxation of a slab in our DFT code (112 atoms): 39 s on 16 vCPUs (AMD EPYC).", "rev-vdW-DF2 single point on a slab in our DFT code, with a search for lower electronic states, 3 runs (112 to 141 atoms): 21 to 426 s each on 16 vCPUs (AMD EPYC, Intel Xeon).", "r²SCAN+rVV10 single point on a slab in our DFT code, with a search for lower electronic states, 2 runs (112 to 141 atoms): 121 to 5,942 s each on 16 vCPUs (AMD EPYC, Intel Xeon).", "optB88-vdW single point on a slab in our DFT code, with a search for lower electronic states, 2 runs (112 to 141 atoms): 41 to 212 s each on 16 vCPUs (AMD EPYC, Intel Xeon).", "RPBE single point on a slab in our DFT code, with a search for lower electronic states, 2 runs (112 to 141 atoms): 27 to 142 s each on 16 vCPUs (AMD EPYC).", "searches for saddles and their ends with a learned potential, and not DFT (141 atoms): 22 s on one shared H100.", "rev-vdW-DF2 force constants of an adsorbate by finite differences in our DFT code, 5 runs (141 atoms): 1,312 to 4,695 s each on 16 vCPUs (AMD EPYC, Intel Xeon)."]}